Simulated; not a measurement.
{"formula": "K2Pu2Cl7", "space_group": "Cmmm", "property": "magnetic ground state among collinear orders", "method": {"name": "r²SCAN+U (U = 1 eV on Pu)", "program": "dft", "known_error": "Our tests don't give its error for the magnetic order of a compound of Np or Pu, and it can choose the wrong order, or give one to a crystal that really has none."}, "notes": ["The moments are spins alone, and a site's is that within a sphere whose radius is about 0.4 of its atom's shortest bond.", "The values with spin–orbit coupling rest on a further run, with no atom moved and the spins started along c. All the others leave it out. A small change in an actinide's spin doesn't show that the coupling matters little.", "The polarisation is averaged over about 0.1 eV.", "In our tests, r²SCAN+U put plutonium's dihalides, Pu₂Cl₅ and Pu₂Br₅ 40 to 110 meV per atom below mixtures of the metal and the trihalide. That is doubtful, since a study of the phase diagram of Pu and PuCl₃ found no lower chloride (Los Alamos report LADC-5728).", "The moments on plutonium are the spins alone, without the orbital moment, which opposes the spin and is usually as large or larger. The real moments on plutonium, and their order, may be quite different, and in many such metals they vanish. With five 5f electrons plutonium's real moment is about 1 μB at most, and with six it is zero, so a larger spin here doesn't mean a larger real moment."], "caution": "Some of these results are doubtful; see the notes after them.", "values": {"magnetic_order": "ferromagnetic", "kind_of_order_is_decided_in_this_method": false, "net_moment_μB_per_formula_unit": 11.0, "magnetisation_T": 0.37, "site_moments_μB": {"Pu": 5.17}, "spin_polarisation_at_fermi_level_percent": 100, "whole_band_gap_of_the_insulating_spin_eV": 5.27, "with_spin_orbit": {"sizes_of_spin_moments_μB": {"Pu": 5.01}, "net_spin_moment_μB_per_formula_unit": 10.73}, "without_it_on_the_same_k_points": {"sizes_of_spin_moments_μB": {"Pu": 5.17}, "net_spin_moment_μB_per_formula_unit": 11.0}, "list_of_orders": [{"order": "parallel spins", "energy_meV_per_magnetic_atom": 0}, {"order": "spins opposed in none of the Pu–Pu pairs at 4.58 Å, none at 4.62 Å, none at 5.80 Å and all at 7.28 Å", "energy_meV_per_magnetic_atom": 0.0}, {"order": "spins opposed in half of the Pu–Pu pairs at 4.58 Å, all at 4.62 Å, none at 5.80 Å and all at 7.28 Å", "energy_meV_per_magnetic_atom": 6.9}, {"order": "spins opposed in half of the Pu–Pu pairs at 4.58 Å, all at 4.62 Å, none at 5.80 Å and none at 7.28 Å", "energy_meV_per_magnetic_atom": 6.9}, {"order": "spins opposed in none of the Pu–Pu pairs at 4.58 Å, all at 4.62 Å, all at 5.80 Å and none at 7.28 Å", "energy_meV_per_magnetic_atom": 7.2}]}, "structure": {"cell": {"a": 9.091, "b": 10.419, "c": 7.276}, "sites": [["K", "4g", 0.2555, 0, 0], ["Pu", "4j", 0, 0.2219, 0.5], ["Cl", "2c", 0.5, 0, 0.5], ["Cl", "4k", 0, 0, 0.2693], ["Cl", "8m", 0.25, 0.25, 0.2579]], "relaxed_in": "r²SCAN+U (U = 1 eV on Pu)", "starting_structure": "a calculated one from the Alexandria database"}, "ground_state": {"method": "r²SCAN+U", "program": "dft", "energy_above_hull_meV_per_atom": 15}, "notes_on_the_results": {"notes": ["By their coarse meshes of k-points, the list's energies can be several meV off.", "The lowest calculated mixture of competing phases rests on the fitted energy of Pu, with which that metal's compounds can be off by 1 eV for each of its atoms. Alloys and other metal-rich compounds of Pu are left out in r²SCAN+U, and one of them might lower the mixture.", "The magnetic order is undecided, since the lowest states are too close to rank with confidence. One of them has opposed spins and no net moment, and the values are for another. The pairs that Cl bridges at over 140° are Pu–Cl–Pu at 5.80 Å (180°).", "This is the lowest state found from 13 collinear starts. The list's distances and energies, per Pu, are from rougher runs with fewer k-points, on the structure relaxed from parallel spins. With the full k-points, and relaxed only where that promised a gain, the best other state lies within 0.1 meV per Pu of it. The list leaves out further states, from +7.2 up.", "The electrons with a U may settle in several states, and this is the lowest that a search found in this cell.", "It is a half-metal, with its gap in the minority spin.", "The crystal comes out as a metal with its U, which suits insulators: a U favours moments, and an order of charges or orbitals that would open a gap can be missed."]}}